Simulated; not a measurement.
{"formula": "RbBr", "space_group": "Fm-3m", "property": "Seebeck coefficient against doping and temperature", "of": {"carriers": "holes"}, "method": {"name": "Boltzmann equation at a constant relaxation time, on r²SCAN's bands with spin–orbit coupling and without rVV10", "program": "The DFT code and BoltzTraP2 26.3.1", "known_error": "In our only tests with gaps over 1 eV in r²SCAN, on three oxides and TiCoSb, whose gaps reach 2.2 eV, it fell short of all 14 measured coefficients, typically by a third."}, "notes": ["BoltzTraP2 interpolated the bands from 53 k-points that symmetry leaves distinct, and misses further points near the edges by about 1 meV.", "Each mass is that of one parabolic band with as many holes and the same conductivity or Seebeck coefficient.", "While one sign of carrier conducts, the coefficient depends on how the relaxation time changes with energy, and not on its length. The second set of values has scattering in proportion to the density of states, which in doped crystals missed measurements by more, nearly always falling short, and sometimes had the wrong sign.", "Doping only moves the Fermi level in the static crystal's bands, which is crude at 10²¹ per cm³. Phonon drag and polarons are left out, and whether the crystal can be so doped or so heated isn't calculated.", "The remaining notes are on the crystal's structure and ground state.", "The gap of a halide in r²SCAN+rVV10 is typically 25 to 35% too narrow, by our tests."], "caution": "Some of these results are doubtful; see the notes after them.", "values": {"net_doping_per_cm3": [1e+18, 1e+19, 1e+20, 1e+21], "seebeck_coefficient_microvolt_per_K": {"300 K": [679, 481, 287, 126], "600 K": [785, 586, 389, 203], "900 K": [834, 636, 438, 243]}, "seebeck_coefficient_with_scattering_by_density_of_states_microvolt_per_K": {"300 K": [608, 410, 218, 60], "600 K": [707, 509, 312, 128], "900 K": [767, 569, 371, 180]}, "conductivity_over_relaxation_time_1e18_per_ohm_m_s": {"300 K": [0.01, 0.1, 1.0, 9.0], "600 K": [0.0079, 0.079, 0.78, 7.2], "900 K": [0.0059, 0.059, 0.58, 5.5]}, "fermi_level_below_the_valence_band_top_eV": {"300 K": [-0.14, -0.08, -0.02, 0.07], "600 K": [-0.34, -0.23, -0.1, 0.03], "900 K": [-0.58, -0.4, -0.22, -0.04]}, "conductivity_mass_in_electron_masses": {"300 K": [2.7, 2.7, 2.8, 3.1], "600 K": [3.6, 3.6, 3.6, 3.9], "900 K": [4.8, 4.8, 4.8, 5.2]}, "seebeck_mass_in_electron_masses": {"300 K": [4.2, 4.2, 4.3, 4.8], "600 K": [4.8, 4.8, 4.8, 4.9], "900 K": [4.7, 4.7, 4.7, 4.6]}, "highest_power_factor_over_relaxation_time_1e10_W_per_m_K2_s": {"300 K": 14, "600 K": 30, "900 K": 32}, "doping_at_that_power_factor_per_cm3": {"300 K": 1e+21, "600 K": 1e+21, "900 K": 1e+21}, "seebeck_coefficient_at_that_power_factor_microvolt_per_K": {"300 K": 126, "600 K": 203, "900 K": 243}, "gap_of_these_bands_eV": 4.82}, "structure": {"cell": {"a": 6.847}, "sites": [["Rb", "4a", 0, 0, 0], ["Br", "4b", 0.5, 0.5, 0.5]], "relaxed_in": "r²SCAN+rVV10", "starting_structure": "a measured one from the Crystallography Open Database"}, "ground_state": {"method": "r²SCAN+rVV10", "program": "dft", "energy_above_hull_meV_per_atom": 0, "magnetic_order": "none"}, "notes_on_the_results": {"notes": ["The bands have a gap of 4.82 eV, against a gap of 4.98 eV without spin–orbit coupling. Without spin–orbit coupling the ground state has a narrower gap, of 4.86 eV, but these bands' own was kept.", "Within 0.3 eV of their top, the valence bands have maxima at Γ (one valley, shared by 2 bands).", "The highest power factor is sought among the dopings of 10¹⁷ to 10²¹ per cm³ that give the coefficient the carriers' own sign, and leave the Fermi level within 0.5 eV of the gap. At 300, 600 and 900 K it is still rising at one of those limits."]}, "run_times": {"this_property": ["r²SCAN single point, 2 runs (2 atoms): 4 s (5×5×5 k-mesh) and 4 s (8×8×8 k-mesh) on 4 vCPUs (AMD EPYC).", "r²SCAN single point with band energies, 2 runs (2 atoms, 5×5×5 k-mesh): 4 s (bands at 47 k-points) and 4 s (bands at 2 k-points) on 4 vCPUs (AMD EPYC).", "r²SCAN+SOC single point with band energies, 3 runs (2 atoms, 5×5×5 k-mesh): from 5 s (bands at 10 k-points) to 7 s (bands at 38 k-points) on 4 vCPUs (AMD EPYC), summing to 19 s.", "BoltzTraP2, band interpolation and Boltzmann transport (2 atoms, 4 bands, 53 irreducible k-points): 6 s on 4 vCPUs (AMD EPYC).", "BoltzTraP2, band interpolation and search for valleys (2 atoms, 4 bands, 53 irreducible k-points): 3 s on 4 vCPUs (AMD EPYC).", "Together these used 2.9 vCPU-minutes."]}}